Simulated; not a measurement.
{"formula": "CsAgTcF6", "space_group": "P-31c", "property": "effective masses", "method": {"name": "r²SCAN without spin–orbit coupling or phonons, as the bare bands' conductivity masses, averaged over each edge's carriers at 300 K", "program": "The DFT code and BoltzTraP2 26.3.1"}, "notes": ["A carrier's mass is the harmonic mean over directions.", "The distance to the next band is the least at one k-point, among the states within 0.1 eV of the edge.", "The masses are averaged over magnetic domains.", "The moments are held in their order, which a real crystal may have lost at 300 K. Another order, even of nearly the same energy, can halve or double a heavy mass.", "Values are capped at 50 mₑ. A heavier mass is only rough, and the interpolation's noise can make it far too light.", "The remaining notes are on the crystal's structure and ground state.", "r²SCAN can choose the wrong magnetic order, or give one to a crystal that really has none."], "caution": "Some of these results are doubtful; see the notes after them.", "structure": {"cell": {"a": 6.049, "c": 12.129}, "sites": [["Cs", "2b", 0, 0, 0], ["Ag", "2c", "1/3", "2/3", 0.25], ["Tc", "2d", "2/3", "1/3", 0.25], ["F", "12i", 0.063, 0.4072, 0.6592]], "relaxed_in": "r²SCAN", "starting_structure": "a calculated one from the Alexandria database"}, "values": {"electron_mass_mₑ": "over 50", "electron_masses_by_direction_mₑ": {"in the ab plane": "over 50", "along c": "over 50"}, "electron_density_of_states_mass_mₑ": 25, "effective_density_of_conduction_states_at_300_K_per_cm3": 3.2e+21, "distance_to_the_next_conduction_band_of_its_spin_eV": 0.0, "hole_mass_mₑ": "over 50", "hole_masses_by_direction_mₑ": {"in the ab plane": "over 50", "along c": "over 50"}, "hole_density_of_states_mass_mₑ": 25, "effective_density_of_valence_states_at_300_K_per_cm3": 3.2e+21, "distance_to_the_next_valence_band_of_its_spin_eV": 0.0}, "ground_state": {"method": "r²SCAN", "program": "dft", "energy_above_hull_meV_per_atom": 24, "magnetic_order": "antiferromagnetic"}, "notes_on_the_results": {"notes": ["Electrons: 74 mₑ in the ab plane and 1100 along c, with a harmonic mean of 110. Their density-of-states mass, with all bands and valleys, is 25.3 mₑ. Two bands of one spin meet at the edge, to within 5 meV.", "Holes: 140 mₑ in the ab plane and 1400 along c, with a harmonic mean of 210. Their density-of-states mass, with all bands and valleys, is 25.5 mₑ. At the edge's own wavevector, the next band of its spin lies 0.01 eV lower. Among the states within 0.1 eV of the edge, that vertical distance falls to zero.", "The magnetic cell is twice as large as the crystal's primitive cell. That folds the bands, so the next band can be the same one, brought from another wavevector.", "A check of the slopes at some points suggests that the interpolation makes the holes about 11% too heavy.", "The remaining notes are on the crystal's structure and ground state.", "Without a U, the gap in r²SCAN of a compound with moments on an open d shell can be several times too narrow."], "on_the_method": {"known_error": "We have no test on magnets or on bands as narrow as its electrons' and holes', whose masses depend strongly on the functional, and whose real carriers often hop as small polarons."}}, "run_times": {"this_property": ["r²SCAN single point with band energies, 6 runs (36 atoms, 54 k-points, spin-polarised): from 42 s (bands at 40 k-points) to 3.8 min (bands at 160 k-points) on 16 vCPUs, summing to 13 min.", "BoltzTraP2, band interpolation and Boltzmann transport (36 atoms, 32 bands, 26 irreducible k-points): 7 s on 4 vCPUs (AMD EPYC).", "Together these used 3.5 vCPU-hours."]}}